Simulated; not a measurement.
{"formula": "La2MgAl2", "space_group": "Cmmm", "property": "electric field gradients and quadrupole couplings", "method": {"name": "r²SCAN", "program": "dft", "known_error": "In our tests on 74 crystals, none a known magnet or with a U, 83 quadrupole couplings lay typically 10% from the measured ones, but small ones can be far off, and in four salts with nearly degenerate d orbitals Fe's Mössbauer splittings were mostly 1.6 to 3 times too large."}, "notes": ["The gradients are for atoms at rest. Vzz is the tensor's principal value of largest size. A coupling is the size of eQVzz/h, for the isotope's tabulated quadrupole moment Q (Stone, IAEA, INDC(NDS)-0833, 2021).", "The gradients are those of the magnetic state, whose order, uneven filling of the orbitals or slight distortion can give a site a gradient or an asymmetry that the structure's symmetry forbids. Where it makes a site's atoms differ, the largest is given. An NQR line leaves out the hyperfine field of that order, which would split it."], "caution": "Some of these results are doubtful; see the notes after them.", "structure": {"cell": {"a": 4.568, "b": 15.619, "c": 3.897}, "sites": [["La", "4i", 0, 0.1243, 0], ["Mg", "2c", 0.5, 0, 0.5], ["Al", "4j", 0, 0.2951, 0.5]], "relaxed_in": "r²SCAN", "starting_structure": "a calculated one from the Alexandria database"}, "values": {"sites": {"La": {"Vzz_1e21_V_per_m2": 5.17, "asymmetry": 0.09, "isotope": "139La", "quadrupole_coupling_size_MHz": 25.7, "highest_NQR_line_MHz": 5.51}, "Mg": {"Vzz_1e21_V_per_m2": -0.44, "asymmetry": 0.61, "isotope": "25Mg", "quadrupole_coupling_size_MHz": 2.12, "highest_NQR_line_MHz": 0.599}, "Al": {"Vzz_1e21_V_per_m2": 1.95, "asymmetry": 0.25, "Vzz_axis": "along c", "isotope": "27Al", "quadrupole_coupling_size_MHz": 6.9, "highest_NQR_line_MHz": 2.04}}}, "ground_state": {"method": "r²SCAN", "program": "dft", "energy_above_hull_meV_per_atom": 64, "magnetic_order": "ferromagnetic", "kind_of_order_is_decided_in_this_method": false}, "notes_on_the_results": {"notes": ["By Löwdin's projections, Al's p orbital along the axis of Vzz holds 0.71 electrons, and the two across it 0.81 each on average. These counts move charge from anions to cations, so they compare only between sites with like neighbours, and to about 0.03 electron. In our tests an imbalance of under 0.2 electron followed the gradient poorly.", "At La and Mg, a coarser mesh of k-points may change the gradient by up to a quarter, or by 0.04 × 10²¹ V/m² where it is small.", "The remaining notes are on the crystal's structure and ground state.", "The magnetic order is undecided, since the lowest states are too close to rank with confidence. DFT often gives a metal weak moments that the real one lacks, so this one's may not be real."]}, "run_times": {"this_property": ["r²SCAN single point with electric field gradients, 2 runs (5 atoms, spin-polarised): 32 s (1,296 k-points) and 55 s (2,880 k-points) on 16 vCPUs (AMD EPYC).", "r²SCAN single point (5 atoms, 640 k-points, spin-polarised): 59 s on 4 vCPUs (AMD EPYC).", "Together these used 27 vCPU-minutes."]}}